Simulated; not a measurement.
{"material": "amorphous As₂₅Ge₇Sb₆Te₆₂", "family": "infrared chalcogenide glasses", "design": {"base": "Te", "second": "Sb", "second_percent": 6, "third": "Ge", "third_percent": 7, "fourth": "As", "fourth_percent": 25}, "nominal_atomic_percent": {"As": 25.0, "Ge": 7.0, "Sb": 6.0, "Te": 62.0}, "method": "One cell of this glass, which learned potentials quenched from the melt and DFT then relaxed. One cell's values scatter about the glass's. The melts were cooled under a load, which was chosen to bring six trial glasses near their measured densities. So fast a quench leaves more disorder than a real glass has, and the composition may really crystallise or unmix. VASP then calculated the cells in r²SCAN+rVV10 at one k-point, without spin. A cell counts as relaxed if no force is over 0.15 eV/Å. A learned potential proposes how the ions follow a strain or a field, and directions in which it slides are pinned. That can leave one cell's modulus a fifth too high. The moduli are Voigt's averages, an upper bound. Neighbours are counted within 0.4 Å of the sum of their covalent radii but not across four-membered rings, and their means are over the atoms. The mean bond length averages each kind of bond's median. The formation energy is from the elements' crystals and molecules, whose runs had their own cutoff and k-meshes, with no correction. The electrons' responses are plain r²SCAN's. The spectrum is of independent electrons on a finer mesh, with the empty bands raised by HSE06's shift. Tauc's line is fitted where α is 100,000 to 400,000 per cm. The index is at 1550 nm, from that spectrum alone. The index leaves out the defects' absorption, below the Tauc gap or under 0.25 eV in r²SCAN. A nearly gapless cell's index can be a fifth from the others'.", "check_against_measurements": {"summary": "Against measurements on chalcogenide films and glasses, this method's mean error, and its root-mean-square error in a change, were: density 3% low and 4% (32 cases, and 1 with no value); Young's modulus 14% low and 20% (32 cases); index 7% high and 11% (18 cases); dielectric constant κ 4% high and 24% (8 cases, and 2 with no value); Tauc gap 22% low and 29% (27 cases). Over amorphous materials of all sorts, they were 1% high and 2% for 50 bond lengths, and 1% high and 13% for 53 coordination numbers. Between like materials the Tauc gap did no better than predicting no change. There were too few cases to judge dielectric constant κ. No formation energy or thermal conductivity was compared.", "properties": {"density": {"bar": "met", "least_change_taken_as_resolved": "10%"}, "Young's modulus": {"bar": "missed, with an error in a change of 20%, against a bar of 13% and 44% for predicting no change", "least_change_taken_as_resolved": "22%"}, "refractive index": {"bar": "missed, with an error in a change of 11%, against a bar of 3.5% and 22% for predicting no change", "least_change_taken_as_resolved": "13%"}, "mean bond length": {"bar": "missed, with an error in a change of 2.7% among films, against a bar of 2% and 22% for predicting no change", "least_change_taken_as_resolved": "4%"}, "mean coordination number": {"bar": "missed, with an error in a change of 13% (15% among films), against a bar of 10% and 69% for predicting no change", "least_change_taken_as_resolved": "17%"}}, "failed": {"Tauc gap, between like materials": "an error in a change of 29%, against a bar of 9% and 24% for predicting no change"}}, "atoms_in_the_cell": {"As": 24, "Ge": 7, "Sb": 6, "Te": 60}, "density_g_per_cm3": 5.438, "youngs_modulus_gpa": 18.96, "mean_coordination": 2.619, "mean_bond_length_angstrom": 2.706, "formation_energy_ev_per_atom": 0.086, "refractive_index": 4.656, "tauc_gap_ev": 0.593, "bulk_modulus_gpa": 14.707, "shear_modulus_gpa": 7.377, "hse06_gap_between_levels_at_gamma_ev": 0.983, "failures": ["It gave no response to a field. The electrons didn't reach self-consistency."], "structure_from_the_learned_potential": {"cubic_cell_side_angstrom": 14.62, "positions_angstrom": {"As": [[7.868, 6.264, 9.475], [4.389, 1.475, 8.111], [2.603, 12.881, 4.314], [7.599, 4.962, 1.383], [3.133, 4.972, 2.676], [2.508, 8.167, 4.601], [1.322, 6.57, 3.148], [9.288, 5.794, 11.461], [13.201, 8.676, 6.151], [12.595, 13.797, 9.392], [8.987, 6.662, 0.275], [4.212, 1.462, 10.626], [11.831, 12.877, 11.623], [10.72, 11.457, 5.189], [7.437, 6.437, 12.954], [2.964, 11.089, 14.038], [12.423, 11.138, 3.388], [10.577, 7.449, 7.534], [1.448, 10.692, 7.762], [11.275, 13.918, 5.379], [3.332, 1.176, 2.232], [8.85, 8.5, 9.05], [2.786, 13.359, 1.901], [3.959, 9.261, 2.843]], "Ge": [[2.33, 7.245, 13.579], [10.151, 1.416, 10.72], [3.088, 10.509, 11.631], [4.821, 11.811, 8.515], [14.003, 11.06, 13.322], [14.503, 6.859, 11.202], [1.256, 11.288, 10.136]], "Sb": [[1.12, 3.983, 9.699], [9.189, 10.176, 13.154], [6.187, 1.45, 1.791], [14.308, 1.936, 4.879], [6.638, 0.323, 11.114], [10.16, 2.697, 3.469]], "Te": [[4.72, 11.272, 4.512], [2.504, 4.518, 6.59], [0.205, 12.957, 1.785], [3.249, 1.193, 13.779], [7.077, 9.143, 7.225], [13.386, 1.051, 1.954], [1.028, 9.38, 0.124], [11.96, 10.714, 7.376], [11.201, 6.719, 3.725], [5.649, 14.182, 13.963], [8.266, 12.661, 14.481], [9.61, 11.709, 10.778], [13.314, 5.3, 9.256], [11.818, 2.915, 5.806], [13.856, 13.834, 5.668], [8.287, 1.947, 5.575], [4.095, 6.775, 0.851], [7.462, 14.123, 3.555], [0.406, 13.495, 13.3], [13.711, 10.09, 10.913], [10.79, 14.437, 2.752], [11.67, 9.171, 1.785], [4.237, 6.668, 5.862], [3.809, 9.496, 7.957], [7.155, 12.09, 7.453], [4.844, 4.008, 10.911], [10.03, 14.456, 8.61], [1.472, 3.173, 1.767], [14.583, 10.11, 4.425], [0.077, 5.418, 5.122], [8.615, 5.295, 3.818], [10.877, 0.339, 12.932], [6.177, 3.245, 4.31], [5.28, 11.849, 11.093], [6.552, 11.918, 2.059], [10.777, 7.996, 11.471], [12.68, 6.816, 13.161], [6.894, 8.817, 11.903], [6.095, 7.803, 3.479], [0.937, 13.832, 10.496], [0.965, 1.984, 7.691], [0.896, 5.144, 13.173], [4.683, 3.517, 13.948], [3.267, 7.928, 11.227], [6.82, 0.394, 8.112], [12.565, 4.014, 1.785], [5.272, 4.089, 7.985], [5.184, 9.838, 14.555], [11.74, 11.443, 14.563], [3.056, 13.507, 7.826], [0.378, 8.26, 7.991], [8.013, 2.883, 10.977], [14.39, 2.336, 11.685], [12.562, 1.871, 9.612], [8.699, 2.723, 0.504], [9.461, 5.04, 7.778], [8.032, 8.75, 1.608], [3.491, 0.676, 4.887], [11.123, 4.063, 14.068], [9.457, 8.297, 5.334]]}}, "structure_relaxed_by_dft": {"cubic_cell_side_angstrom": 14.835, "positions_angstrom": {"As": [[7.86, 6.589, 9.617], [4.471, 1.421, 7.904], [2.743, 12.661, 4.468], [7.538, 5.025, 1.545], [3.452, 5.398, 2.705], [2.592, 8.356, 4.608], [1.446, 6.78, 3.065], [9.176, 6.07, 11.675], [13.322, 8.895, 6.24], [12.727, 13.987, 9.73], [8.857, 6.691, 0.272], [4.159, 1.512, 10.4], [11.891, 13.14, 11.985], [11.023, 11.812, 5.226], [7.268, 6.545, 13.186], [3.058, 11.205, 14.023], [12.784, 11.487, 3.471], [10.656, 7.606, 7.551], [1.43, 10.77, 7.892], [11.661, 14.28, 5.478], [3.429, 0.382, 2.113], [8.967, 8.758, 9.031], [3.07, 12.722, 2.02], [4.107, 9.471, 2.937]], "Ge": [[2.298, 7.37, 13.613], [10.134, 1.402, 10.823], [3.017, 10.668, 11.635], [4.837, 11.988, 8.606], [14.285, 11.166, 13.499], [14.462, 6.941, 11.236], [1.132, 11.474, 10.239]], "Sb": [[0.903, 4.181, 9.808], [9.403, 10.492, 13.576], [6.078, 1.093, 1.934], [14.671, 2.109, 5.081], [6.643, 0.487, 10.947], [10.392, 2.895, 3.664]], "Te": [[4.982, 11.239, 4.73], [2.658, 4.648, 6.601], [0.501, 13.027, 1.718], [3.608, 0.654, 13.705], [7.108, 9.217, 7.239], [13.718, 1.264, 2.017], [1.158, 9.505, 0.075], [12.152, 10.97, 7.437], [11.228, 6.777, 3.803], [6.289, 14.374, 14.387], [8.803, 12.917, 0.418], [9.685, 11.96, 11.128], [13.207, 5.277, 9.323], [12.104, 2.979, 5.967], [14.242, 14.128, 5.578], [8.566, 1.995, 5.683], [4.177, 6.79, 0.547], [7.431, 14.274, 3.827], [0.585, 13.558, 13.597], [13.843, 10.218, 11.108], [11.302, 0.028, 2.813], [11.891, 9.54, 1.912], [4.348, 6.873, 5.904], [3.82, 9.618, 8.145], [7.245, 12.051, 7.629], [4.677, 4.055, 10.768], [10.139, 14.598, 8.776], [2.309, 3.168, 1.979], [14.824, 10.312, 4.584], [0.264, 5.62, 5.087], [8.667, 5.423, 3.943], [10.872, 0.414, 13.124], [6.291, 3.42, 4.944], [5.168, 12.112, 11.21], [7.047, 11.847, 2.482], [10.697, 8.23, 11.769], [12.776, 6.996, 13.297], [6.867, 9.058, 12.369], [6.208, 7.903, 3.496], [0.75, 14.011, 10.629], [1.103, 2.155, 7.819], [0.659, 5.377, 13.391], [3.793, 3.298, 14.267], [3.203, 8.098, 11.214], [6.887, 0.3, 8.112], [12.922, 4.032, 1.783], [5.507, 4.071, 7.85], [5.443, 10.122, 14.573], [11.997, 11.602, 14.831], [3.109, 13.712, 7.824], [0.238, 8.423, 8.147], [8.033, 2.983, 10.965], [14.544, 2.38, 11.772], [12.651, 1.828, 9.798], [8.813, 2.893, 0.604], [9.374, 5.291, 7.892], [8.174, 8.815, 1.683], [3.265, 0.384, 4.76], [11.177, 4.095, 14.485], [9.708, 8.598, 5.298]]}}, "run_times": ["melt and quench on a learned NEP in LAMMPS, and an anneal on PET-MAD-S 1.6, 6 runs (97 to 103 atoms): 1,102 to 1,328 s each on 4 vCPUs (AMD EPYC).", "r²SCAN+rVV10 relaxation in VASP, 6 runs (97 to 103 atoms): 876 to 3,012 s each on 16 vCPUs (AMD EPYC, Intel Xeon).", "r²SCAN response to a field in VASP, with no result, 3 runs: 60 to 14,228 s each on 16 vCPUs (AMD EPYC, Intel Xeon).", "r²SCAN+rVV10 elastic constants in VASP, 6 runs (97 to 103 atoms): 1,189 to 2,687 s each on 16 vCPUs (AMD EPYC, Intel Xeon).", "HSE06 levels in VASP, 4 runs (97 to 103 atoms): 212 to 338 s each on 16 vCPUs (AMD EPYC, Intel Xeon).", "r²SCAN optical spectrum in VASP, 4 runs (97 to 103 atoms): 566 to 767 s each on 16 vCPUs (AMD EPYC).", "r²SCAN response to a field in VASP (103 atoms): 4,338 s on 16 vCPUs (AMD EPYC).", "r²SCAN+rVV10 force constants in VASP (103 atoms): 546 s on 16 vCPUs (Intel Xeon)."]}